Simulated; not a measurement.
{"formula": "Nb5Ge3", "space_group": "I4/mcm", "property": "phonon spectrum", "method": {"name": "harmonic phonons by finite displacements in r²SCAN", "program": "The DFT code for the forces and phonopy 4.13 for the interpolation, with our own scripts for the force constants and sums", "known_error": "In our tests on crystals that r²SCAN makes metals without moments, the entropy at 298 K was typically 2% from the measured one and at worst 13% too low (13 crystals), the highest optical frequency at Γ, without any longitudinal shift, typically 4% and at worst 14% (14), and the zone's boundary wasn't tested."}, "notes": ["The force constants are from frozen waves at 8 distinct wavevectors, on a superlattice that is at least 20 Å across.", "The electrons are smeared by 0.15 eV, which weakens any anomaly that comes from the Fermi surface.", "The sums over the modes are given whether or not the crystal survives to each temperature, and leave out anharmonicity, thermal expansion and the electrons' part.", "The k-points can move a metal's low modes far: in our tests a denser mesh raised one by half in one metal, and made a large imaginary one real in another.", "An instability that the Fermi surface causes between the calculated wavevectors could be missed, as could a weak one to a uniform strain.", "The Debye temperature is that of a Debye spectrum with the same mean frequency, and can lie far from the usual one, which rests on the sound waves.", "The dispersion's lines are in the reciprocal axes of the conventional cell, and run from Γ up to the wave that doubles the primitive cell. A point with * is interpolated, which is least sure for the lowest branches, and can make a real mode imaginary.", "Wavevectors q are in the reciprocal axes of the conventional cell. After ≡ comes the shortest equivalent one."], "caution": "The crystal's structure or ground state is in some doubt; see the notes after the results.", "values": {"has_imaginary_modes": false, "highest_frequency_cm-1": 320, "optical_frequencies_at_gamma_cm-1": [89, 89, 107, 122, 123, 123, 132, 135, 135, 157, 157, 157, 157, 160, 162, 162, 164, 168, 168, 171, 181, 181, 181, 184, 190, 190, 196, 207, 207, 210, 210, 221, 231, 235, 235, 244, 244, 257, 257, 264, 270, 277, 277, 297, 318], "frequencies_at_zone_boundary_cm-1": {"q = (1/2, 1/2, 0)": [64, 71, 79, 88, 103, 106, 116, 119, 119, 125, 133, 134, 141, 143, 151, 157, 158, 161, 162, 169, 172, 172, 174, 176, 180, 180, 182, 185, 192, 196, 196, 206, 210, 211, 235, 236, 244, 246, 246, 251, 253, 259, 266, 271, 271, 277, 298, 317], "q = (0, 0, 1) ≡ (1, 0, 0)": [86, 86, 89, 90, 90, 103, 103, 116, 116, 120, 120, 129, 132, 149, 149, 162, 166, 171, 172, 172, 173, 174, 178, 181, 182, 182, 185, 188, 194, 194, 196, 205, 205, 213, 233, 234, 234, 239, 239, 246, 252, 264, 264, 265, 286, 286, 292, 320], "q = (1/2, 0, 1/2)": [102, 102, 111, 111, 117, 117, 119, 119, 126, 126, 135, 135, 140, 140, 150, 150, 162, 162, 166, 166, 170, 170, 173, 173, 181, 181, 192, 192, 200, 200, 206, 206, 218, 218, 244, 244, 247, 247, 250, 250, 257, 257, 261, 261, 274, 274, 282, 282]}, "dispersion_cm-1": {"(ζ, 0, 0)": {"ζ = 0": [0, 0, 0, 89, 89, 107, 122, 123, 123, 132, 135, 135, 157, 157, 157, 157, 160, 162, 162, 164, 168, 168, 171, 181, 181, 181, 184, 190, 190, 196, 207, 207, 210, 210, 221, 231, 235, 235, 244, 244, 257, 257, 264, 270, 277, 277, 297, 318], "ζ = 1/2*": [51, 59, 88, 96, 101, 110, 111, 111, 120, 124, 128, 139, 140, 143, 149, 150, 151, 164, 169, 172, 175, 177, 179, 181, 186, 188, 189, 189, 190, 194, 203, 206, 210, 210, 222, 231, 235, 235, 251, 256, 258, 262, 263, 268, 272, 280, 297, 318], "ζ = 1": [86, 86, 89, 90, 90, 103, 103, 116, 116, 120, 120, 129, 132, 149, 149, 162, 166, 171, 172, 172, 173, 174, 178, 181, 182, 182, 185, 188, 194, 194, 196, 205, 205, 213, 233, 234, 234, 239, 239, 246, 252, 264, 264, 265, 286, 286, 292, 320]}, "(ζ, ζ, 0)": {"ζ = 0": [0, 0, 0, 89, 89, 107, 122, 123, 123, 132, 135, 135, 157, 157, 157, 157, 160, 162, 162, 164, 168, 168, 171, 181, 181, 181, 184, 190, 190, 196, 207, 207, 210, 210, 221, 231, 235, 235, 244, 244, 257, 257, 264, 270, 277, 277, 297, 318], "ζ = 1/4*": [37, 44, 74, 88, 94, 106, 112, 123, 127, 128, 132, 134, 142, 142, 147, 159, 162, 167, 170, 171, 171, 173, 177, 178, 181, 184, 185, 188, 190, 196, 201, 202, 207, 210, 231, 235, 235, 237, 248, 248, 258, 262, 264, 267, 275, 277, 298, 317], "ζ = 1/2": [64, 71, 79, 88, 103, 106, 116, 119, 119, 125, 133, 134, 141, 143, 151, 157, 158, 161, 162, 169, 172, 172, 174, 176, 180, 180, 182, 185, 192, 196, 196, 206, 210, 211, 235, 236, 244, 246, 246, 251, 253, 259, 266, 271, 271, 277, 298, 317]}, "(0, 0, ζ)": {"ζ = 0": [0, 0, 0, 89, 89, 107, 122, 123, 123, 132, 135, 135, 157, 157, 157, 157, 160, 162, 162, 164, 168, 168, 171, 181, 181, 181, 184, 190, 190, 196, 207, 207, 210, 210, 221, 231, 235, 235, 244, 244, 257, 257, 264, 270, 277, 277, 297, 318], "ζ = 1/2*": [93, 93, 107, 112, 112, 118, 118, 121, 121, 127, 134, 137, 141, 146, 150, 150, 154, 159, 164, 164, 168, 177, 177, 177, 178, 187, 188, 189, 201, 201, 207, 207, 220, 228, 235, 242, 242, 246, 246, 251, 251, 259, 262, 262, 276, 280, 280, 283], "ζ = 1": [86, 86, 89, 90, 90, 103, 103, 116, 116, 120, 120, 129, 132, 149, 149, 162, 166, 171, 172, 172, 173, 174, 178, 181, 182, 182, 185, 188, 194, 194, 196, 205, 205, 213, 233, 234, 234, 239, 239, 246, 252, 264, 264, 265, 286, 286, 292, 320]}}, "density_of_states": {"bin_width_cm-1": 20, "percent_of_modes": [0, 0, 1, 1, 4, 9, 11, 10, 15, 11, 8, 6, 12, 8, 3, 1]}, "mean_frequency_cm-1": 185, "mean_frequency_by_element_cm-1": {"Nb": 179, "Ge": 195}, "debye_temperature_of_the_mean_frequency_K": 355, "widest_gap_cm-1": 0, "zero_point_energy_meV_per_atom": 34.4, "vibrational_free_energy_meV_per_atom": {"50 K": 34, "100 K": 32, "200 K": 16, "298 K": -10, "600 K": -134, "1000 K": -356}, "vibrational_entropy_J_per_K_mol_atoms": {"50 K": 1.8, "100 K": 8.5, "200 K": 21.2, "298 K": 30.1, "600 K": 46.9, "1000 K": 59.5}, "isochoric_heat_capacity_J_per_K_mol_atoms": {"50 K": 5.1, "100 K": 14.4, "200 K": 21.4, "298 K": 23.2, "600 K": 24.5, "1000 K": 24.8}, "isochoric_specific_heat_at_298_K_J_per_g_K": 0.272, "mean_on_site_force_constant_N_per_m": {"Nb": 191, "Ge": 182}, "rms_displacement_along_one_axis_at_298_K_Å": {"Nb": 0.061, "Ge": 0.066}, "rms_displacement_along_one_axis_at_0_K_Å": {"Nb": 0.034, "Ge": 0.037}, "rms_displacement_by_axis_at_298_K_Å": {"Nb": {"c": 0.065, "perpendicular to c": 0.059}, "Ge": {"c": 0.075, "perpendicular to c": 0.062}}}, "structure": {"cell": {"a": 10.188, "c": 5.138}, "sites": [["Nb", "4b", 0, 0.5, 0.25], ["Nb", "16k", 0.0758, 0.2222, 0], ["Ge", "4a", 0, 0, 0.25], ["Ge", "8h", 0.1654, 0.6654, 0]], "relaxed_in": "r²SCAN", "starting_structure": "a calculated one from the Materials Project"}, "ground_state": {"method": "r²SCAN", "program": "dft", "energy_above_hull_meV_per_atom": 13, "magnetic_order": "none"}, "notes_on_the_results": {"notes": ["The zone's boundary is listed only where a wave doubles the cell. The softest mode there has 65% of its kinetic energy on Nb and 35% on Ge, and moves the atoms mostly along c. Ge moves furthest.", "The spectrum has no gap wider than 6 cm⁻¹.", "The remaining notes are on the crystal's structure and ground state.", "The crystal lies 13 meV per atom above another structure of this formula, one from Alexandria in space group I4/mcm too but with its atoms arranged differently."]}, "run_times": {"this_property": ["r²SCAN single point (16 atoms, 384 k-points): 42 s on 4 vCPUs (AMD EPYC).", "r²SCAN single point, 64 runs: from 55 s (16 atoms, 384 k-points) to 18 min (96 atoms, 64 k-points) on 16 vCPUs (AMD EPYC), summing to 5.5 h.", "phonopy, phonon spectrum and thermal properties from given force constants (16 atoms): 3 s on 4 vCPUs (Intel Xeon).", "phonopy, phonon density of states from given force constants (16 atoms): 2 s on 4 vCPUs (Intel Xeon).", "phonopy, phonon dispersion from given force constants (16 atoms): 2 s on 4 vCPUs (Intel Xeon).", "Together these used 88 vCPU-hours."]}}